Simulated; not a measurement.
{"formula": "SrLaMg2Ni", "space_group": "P4/mmm", "property": "relaxed structure and formation energy", "method": {"name": "r²SCAN", "program": "dft", "known_error": "On alloys and other crystals with few anions or none in our tests, it missed measured formation enthalpies by 0.05 eV per atom and volumes by 1.5% on average. Its competing phases and elements may have used any of our builds. Put on one zero, their energies agreed within 0.13 meV per atom in nine of ten, but about one magnetic run in fifty ended in another state."}, "notes": ["A learned potential took the relaxation's first steps, and DFT finished it. No distortion of lower symmetry was looked for, except any that an order of spins or orbitals brings, so the crystal may be unstable against one.", "The hull is built from a list of measured and predicted phases of these elements, in the same method. Most of those were relaxed by a learned potential and then loosely by DFT, which in a few left the potential's cell as it was.", "In our tests the cohesive energies of 22 transition metals missed by 0.4 eV per atom on average, and a compound carries its elements' errors in proportion.", "The states at the Fermi level are averaged over about 0.1 eV.", "Our list of phases has no other structure of this formula, so none was compared."], "structure": {"cell": {"a": 5.292, "c": 5.077}, "sites": [["Sr", "1a", 0, 0, 0], ["La", "1c", 0.5, 0.5, 0], ["Mg", "2e", 0, 0.5, 0.5], ["Ni", "1d", 0.5, 0.5, 0.5]], "relaxed_in": "r²SCAN", "before_relaxation": {"source": "a calculated one from the Alexandria database", "space_group": "P4/mmm", "cell": {"a": 5.296, "c": 5.119}, "sites": [["Sr", "1a", 0, 0, 0], ["La", "1c", 0.5, 0.5, 0], ["Mg", "2e", 0, 0.5, 0.5], ["Ni", "1d", 0.5, 0.5, 0.5]]}}, "values": {"formation_energy_eV_per_atom": -0.13, "energy_above_hull_meV_per_atom": 44, "cohesive_energy_eV_per_atom": 2.89, "band_gap_eV": 0.0, "states_at_fermi_level_per_eV_per_atom": 0.48, "unenhanced_sommerfeld_coefficient_mJ_per_K2_per_mol_of_atoms": 1.13, "density_g_per_cm3": 3.9, "volume_Å3_per_atom": 28.44, "magnetic_order": "none", "dimensions_of_bonding": 3, "is_polar": false, "nearest_neighbours_Å": {"La–Ni": 2.54, "Mg–Ni": 2.65, "Sr–Mg": 3.67}, "neighbours": {"Sr": "8 Mg at 3.67 Å and 4 La at 3.74 Å [cuboctahedron]", "La": "2 Ni at 2.54 Å (180° apart), 8 Mg at 3.67 Å and 4 Sr at 3.74 Å", "Mg": "2 Ni at 2.65 Å (180° apart), 4 Sr at 3.67 Å and 4 La at 3.67 Å", "Ni": "2 La at 2.54 Å and 4 Mg at 2.65 Å"}, "shortest_distances_of_other_pairs_Å": {"Mg–Mg": 3.74}, "lowest_mixture_of_other_formulas": [{"formula": "La2MgNi2", "space_group": "P4/mbm", "share_of_atoms": 0.5, "formation_energy_eV_per_atom": -0.248, "structure_is_from": "the Materials Project"}, {"formula": "SrMg2", "space_group": "P6_3/mmc", "share_of_atoms": 0.45, "formation_energy_eV_per_atom": -0.111, "structure_is_from": "the Materials Project"}, {"formula": "Sr", "share_of_atoms": 0.05}], "energy_above_that_mixture_meV_per_atom": 44}, "notes_on_the_results": {"notes": ["The formation energy is relative to fcc Sr (ferromagnetic in r²SCAN, unlike the real metal; the moments lower that metal by about 8 meV per Sr atom), double hcp La, hcp Mg and ferromagnetic fcc Ni.", "No lower state came from starting with parallel spins."]}, "run_times": {"relaxation_and_ground_state": ["The learned potential PET-OMat, first guess at the structure, which DFT may not use (5 atoms): 9 s on 4 vCPUs (Intel Xeon).", "r²SCAN single point, 5 runs (5 atoms): from 6 s (250 k-points, light settings) to 12 s (250 k-points, spin-polarised, light settings) on 4 vCPUs (AMD EPYC), summing to 43 s.", "r²SCAN relaxation (5 atoms, 250 k-points, 4 steps): 10 s on 4 vCPUs (AMD EPYC).", "r²SCAN single point with band energies (5 atoms, 320 k-points, bands at 168 k-points): 11 s on 4 vCPUs (AMD EPYC).", "Together these used 4.9 vCPU-minutes."]}}